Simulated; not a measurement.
{"formula": "InAlAs2", "space_group": "R3m", "property": "barrier to an ion's migration", "of": {"ion": "Al", "charge": 3, "mechanism": "vacancy", "path": "the easiest"}, "method": {"name": "HSE06 in a supercell, on paths from nudged elastic bands in the learned potential PET-MAD", "program": "The DFT code, with UPET 0.3.1 and ASE 3.30 for the paths", "known_error": "In our tests on 21 barriers of charged defects in insulators, nearly all of them vacancies, HSE06 missed the measured one by 0.16 eV on average and was too low in 17, where r²SCAN missed by 0.13 eV; none of those had a charge of over 2, for which supercells err more."}, "notes": ["The barrier is the least energy, above the lowest form of one isolated vacancy, at which the hops that were found join into an endless path. The energy to make the vacancy, its binding to other defects, and zero-point motion are left out.", "The potential's own figures and the size corrections come from structures that the learned potential PET-MAD relaxed and DFT didn't. The potential was trained on r²SCAN, and has no notion of charge.", "Each energy has its own size correction, for the strain between the defect and its periodic copies, which the potential finds in a cell of 256 atoms. By a sum over point charges, the charge's interaction with its copies makes the barrier too high by about 1.2 eV divided by the static permittivity, which wasn't calculated.", "HSE06 samples the supercell's whole zone with one special k-point.", "The search follows a limited number of forms and hops, and can miss a lower path.", "Fixed settings of the search for hops, unless a run says otherwise: BFGS relaxes the defect's forms to 0.015 eV/Å or for 150 steps, whichever comes first. Each hop is first relaxed halfway along, in up to 5 of the roomiest ways past the atoms in between. Only hops that may bear on a barrier, and a few more, get a band, by one of those ways. Another way gets one only if its middle lies below that band's top, so a lower way can be missed. A band starts with 5 to 9 images between its ends, and has springs of 1 eV/Å² and the improved tangent. FIRE moves it to 0.3 eV/Å or for 25 steps, and then, with its top image climbing and looser limits for the others, to 0.04 eV/Å or for 80 steps. A band that passes a resting place is split there. A top image that hasn't settled is then moved on its own, by BFGS. A hop is given up if its ends relax to other places, if over 0.12 eV/Å is left on its top image, or if an atom jumps over 2.2 Å between images. In a larger cell BFGS relaxes each form and saddle to 0.01 eV/Å or for 110 steps, with a saddle kept from moving along its unstable mode, or along its band if none is found. It counts as lost there if its fastest atom's distance to one of its 4 nearest neighbours changes by over 0.3 Å. Any band still running 120 minutes into the search is stopped, and so is any relaxation at 180 minutes.", "Fixed settings of the denser bands in PET-MAD: up to 12 hops that still have no saddle, and may decide the easiest path or the barrier that was asked for, get such bands from two starts, and keep the lower. Those have 7 to 35 images between their ends, whatever number the run has set, and springs of 5 eV/Å². FIRE moves them whole for up to 250 steps, and only then do their top images climb, by BFGS. They are given up 220 minutes into the search, and in this potential the search's other two limits on time are 180 minutes longer than usual.", "Fixed settings of DFT's correction of a hop: it takes up to 10 quasi-Newton steps, which start from the potential's force constants and move no atom over 0.2 Å. They end once the next is predicted to change the energy by under 0.02 eV, or 0.06 after the last that is allowed, and that change is added. A saddle whose first forces reach 0.15 eV/Å (rms) is also tested by a step off it, if any step is left. HSE06 takes its own such steps after the semilocal functional's, from that one's geometry and force constants wherever it has settled the cell."], "caution": "The crystal's structure or ground state is in some doubt; see the notes after the results.", "structure": {"cell": {"a": 4.149, "c": 20.368}, "sites": [["In", "3a", 0, 0, 0], ["Al", "3a", 0, 0, 0.4989], ["As", "3a", 0, 0, 0.1293], ["As", "3a", 0, 0, 0.6186]], "relaxed_in": "r²SCAN+rVV10", "starting_structure": "a guess, made by putting other elements into another crystal's structure, and relaxing or resizing it with learned potentials"}, "values": {"barrier_eV": 1.76, "path_crosses_the_crystal": "in the ab plane", "hops_calculated_in_DFT": [{"between": "two Al sites", "length_Å": 4.15, "direction": "along a", "saddle_above_the_lowest_form_eV": 1.76}], "neighbours_of_the_moving_ion": {"at_the_limiting_saddle": "3 As at 2.36 to 2.64 Å, 2 more As at 2.90 to 3.09 Å, 1 Al at 3.35 Å and 1 In at 3.39 Å", "nearest_other_atom_there": "As at 3.75 Å", "nearest_As_there_had_they_not_moved": "2.06 to 2.79 Å", "nearest_As_when_it_is_on_its_lattice_site": "4 at 2.44 to 2.51 Å"}, "size_correction_in_the_barrier_eV": -0.04, "by_the_learned_potential_alone": {"barrier_eV": 1.6, "energies_along_the_limiting_hop_without_size_correction_eV": [0.0, 0.33, 1.3, 1.64, 1.58, 1.46, 1.24, 0.35, 0.0], "limiting_hop_bows_by_Å": 0.8}}, "ground_state": {"method": "r²SCAN+rVV10", "program": "dft", "energy_above_hull_meV_per_atom": 25, "magnetic_order": "none"}, "notes_on_the_results": {"notes": ["The supercell has 64 atoms and repeats every 11.7 Å, with the crystal's lattice held. The vacancy is made by removing Al³⁺, against a uniform background charge, so no polaron goes with it. A real vacancy may take a lower charge than that. The lattice is r²SCAN+rVV10's, and HSE06's own could give another barrier. Nothing is added to HSE06 for the dispersion forces that the ground state's method has. The potential has no notion of charge, so its own energies may be those of another charge.", "For comparison, r²SCAN+rVV10 by the DFT code puts the limiting saddle 1.74 eV above the same form of the vacancy, with the same correction for the cell's size, where HSE06 has 1.76.", "On the vacancy as r²SCAN+rVV10 had relaxed it, HSE06 found forces of 0.08 eV/Å (rms), for which the change from relaxing, under 0.02 eV, was only estimated. On the saddle as r²SCAN+rVV10 had relaxed it, HSE06 found forces of 0.05 eV/Å (rms), and took 1 step, which moved atoms by up to 0.20 Å.", "In the supercell the potential has 1.64 eV for the saddle that limits its own easiest path, and on the same structures, with no atom moved, a second potential, PET-OMat, has 1.44 eV.", "The remaining notes are on the crystal's structure and ground state.", "The crystal lies 25 meV per atom above another structure of this formula, one from Alexandria in space group I-42d.", "At its size, the gap in r²SCAN+rVV10 is typically 20 to 40% too narrow, by our tests, and can be under half the real one."]}, "run_times": {"this_property": ["HSE06 single point, 4 runs: from 7 s (4 atoms, 49 k-points) to 98 s (63 atoms, 1 k-point, charged cell) on 16 vCPUs (AMD EPYC), summing to 4.8 min.", "r²SCAN+rVV10 single point, 10 runs: from 4 s (4 atoms, 49 k-points) to 52 s (63 atoms, 1 k-point, charged cell) on 4 vCPUs (AMD EPYC), summing to 6.2 min.", "The learned potential PET-MAD, relaxations and nudged elastic bands for a vacancy's hops, then single points of the smaller cell in PET-OMat (63 atoms, at least 1 path, minima and saddles relaxed again with 255 atoms): 2.3 min on 16 vCPUs (AMD EPYC).", "The learned potential PET-MAD, finite-difference Hessian to precondition DFT's steps, 2 runs (63 atoms): 38 s each on 4 vCPUs (Intel Xeon).", "Together these used 2.4 vCPU-hours."]}}